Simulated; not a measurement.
{"formula": "KAsIF3", "space_group": "P-1", "property": "effective masses", "method": {"name": "r²SCAN without spin–orbit coupling or phonons, as the bare bands' conductivity masses, averaged over each edge's carriers at 300 K", "program": "The DFT code and BoltzTraP2 26.3.1"}, "notes": ["A carrier's mass is the harmonic mean over directions.", "The distance to the next band is the least at one k-point, among the states within 0.1 eV of the edge.", "Spin–orbit coupling on its heavy atoms can change the masses markedly.", "Values are capped at 50 mₑ. A heavier mass is only rough, and the interpolation's noise can make it far too light.", "Coordinates of k are in the reciprocal axes of the conventional cell.", "The remaining notes are on the crystal's structure and ground state.", "The gap of a halide in r²SCAN is typically 25 to 35% too narrow, by our tests.", "With spin–orbit coupling a gap in r²SCAN is usually too narrow, so it needn't be nearer the real one than the gap without."], "caution": "Some of these results are doubtful; see the notes after them.", "structure": {"cell": {"a": 4.628, "b": 8.314, "c": 8.706, "alpha": 114.08, "beta": 101.03, "gamma": 104.88}, "sites": [["K", "2i", 0.0247, 0.3633, 0.172], ["As", "2i", 0.3263, 0.1835, 0.7266], ["I", "2i", 0.4699, 0.7977, 0.6114], ["F", "2i", 0.2981, 0.1915, 0.9301], ["F", "2i", 0.2551, 0.7166, 0.1744], ["F", "2i", 0.3377, 0.4204, 0.7995]], "relaxed_in": "r²SCAN", "starting_structure": "a calculated one from the Alexandria database"}, "values": {"electron_mass_mₑ": 4.7, "electron_masses_by_direction_mₑ": {"at 13° from [11−1]": 3.3, "at 27° from the normal to the bc plane": 5.1, "at 3° from [011]": 7.1}, "electron_density_of_states_mass_mₑ": 7.5, "effective_density_of_conduction_states_at_300_K_per_cm3": 5.1e+20, "conduction_bottom_at": "near k = (−0.34, 0.39, 0.45)", "distance_to_the_next_conduction_band_eV": 0.07, "hole_mass_mₑ": 4.6, "hole_masses_by_direction_mₑ": {"at 23° from a": 2.4, "at 8° from b": 4.6, "at 3° from the normal to the ab plane": "over 50"}, "hole_density_of_states_mass_mₑ": 7.9, "effective_density_of_valence_states_at_300_K_per_cm3": 5.5e+20, "valence_top_at": "Γ", "distance_to_the_next_valence_band_eV": 0.0}, "ground_state": {"method": "r²SCAN", "program": "dft", "energy_above_hull_meV_per_atom": 0, "magnetic_order": "none"}, "notes_on_the_results": {"notes": ["Holes, whose edge lies at Γ: 2.41 mₑ at 23° from a, 4.57 at 8° from b and 54 at 3° from the normal to the ab plane, with a harmonic mean of 4.60. Their density-of-states mass, with all bands and valleys, is 7.86 mₑ. At the edge's own wavevector, the next band lies 0.15 eV lower. Among the states within 0.1 eV of the edge, that vertical distance falls to zero.", "HSE06 puts the conduction bottom at zone-boundary point k = (0, 0.5, −0.5), so the electrons' masses may differ from these.", "A check of the slopes at some points suggests that the interpolation makes the electrons about 8% too heavy.", "The remaining notes are on the crystal's structure and ground state.", "The crystal's relaxation moved far from the starting structure."], "on_the_method": {"known_error": "We have no test on bands as narrow as its electrons' and holes', whose masses depend strongly on the functional, and whose real carriers often hop as small polarons."}}, "run_times": {"this_property": ["r²SCAN single point with band energies, 5 runs (12 atoms, 45 k-points): from 8 s (bands at 320 k-points) to 24 s (bands at 303 k-points) on 16 vCPUs, summing to 92 s.", "r²SCAN single point with band energies (12 atoms, 45 k-points, bands at 2 k-points): 21 s on 4 vCPUs (Intel Xeon).", "BoltzTraP2, band interpolation and Boltzmann transport (12 atoms, 7 bands, 647 irreducible k-points): 11 s on 4 vCPUs (Intel Xeon).", "Together these used 27 vCPU-minutes."]}}